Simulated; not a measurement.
{"formula": "Cs4Ge(P2S6)2", "space_group": "C2/c", "property": "spin–orbit splittings at the band edges", "method": {"name": "r²SCAN with spin–orbit coupling", "program": "dft", "known_error": "In our tests on 11 semiconductors with no atom heavier than tellurium, r²SCAN's split-off energies were typically 5% under the measured ones (in Carrier and Wei, arXiv:cond-mat/0403409), while its gaps are usually too narrow, and its spin splittings have had only one test against measurement (Sakano et al., arXiv:1205.3005)."}, "notes": ["The bands, and so the gap, were made self-consistent with spin–orbit coupling, with no atom moved.", "The crystal has an inversion, which with time reversal keeps every level twofold, so no band's spins are split.", "Coordinates of k are in the reciprocal axes of the conventional cell.", "The remaining notes are on the crystal's structure and ground state.", "The gap in r²SCAN+rVV10 is typically 20 to 30% too narrow, by our tests."], "values": {"r²SCAN_gap_without_the_coupling_eV": 2.47, "r²SCAN_gap_with_the_coupling_eV": 2.47, "valence_top_at": "near k = (0.5, 0, −0.5)", "conduction_bottom_at": "near k = (0, 0.13, 0)", "valence_spin_splitting_meV": 0, "valence_spin_splitting_coefficient_α_eV_Å": 0, "conduction_spin_splitting_meV": 0, "conduction_spin_splitting_coefficient_α_eV_Å": 0}, "measured": ["Measured on Cs4GeP4S12 (monoclinic): band gap 3.1 eV."], "structure": {"cell": {"a": 12.556, "b": 8.243, "c": 24.201, "beta": 101.78}, "sites": [["Cs", "8f", 0.0923, 0.0553, 0.1881], ["Cs", "8f", 0.1907, 0.4873, 0.551], ["Ge", "4e", 0, 0.5008, 0.25], ["P", "8f", 0.0839, 0.3156, 0.869], ["P", "8f", 0.1449, 0.4282, 0.3854], ["S", "8f", 0.0471, 0.2952, 0.4211], ["S", "8f", 0.0576, 0.2259, 0.9401], ["S", "8f", 0.0708, 0.3709, 0.6851], ["S", "8f", 0.1382, 0.3514, 0.2976], ["S", "8f", 0.1746, 0.1934, 0.8249], ["S", "8f", 0.201, 0.0593, 0.5766]], "relaxed_in": "r²SCAN+rVV10", "starting_structure": "a calculated one from the Materials Project"}, "ground_state": {"method": "r²SCAN+rVV10", "program": "dft", "energy_above_hull_meV_per_atom": 0, "magnetic_order": "none"}, "notes_on_the_results": {"notes": ["Without the coupling, neither edge is a threefold level that lies clear of the other bands, so no split-off energy is given."]}, "run_times": {"this_property": ["r²SCAN single point, 2 runs (42 atoms): 9 s (9 k-points) and 16 s (36 k-points) on 16 vCPUs (AMD EPYC).", "r²SCAN single point with band energies, 3 runs (42 atoms, 9 k-points): from 18 s (bands at 17 k-points) to 38 s (bands at 41 k-points) on 16 vCPUs (AMD EPYC), summing to 77 s.", "r²SCAN+SOC single point with band energies (42 atoms, 9 k-points, with a search for the band edges over many further k-points): 43 s on 16 vCPUs (AMD EPYC).", "Together these used 39 vCPU-minutes."]}}